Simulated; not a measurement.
{"formula": "CdGa2S4", "space_group": "I-4", "property": "Seebeck coefficient against doping and temperature", "of": {"carriers": "electrons"}, "method": {"name": "Boltzmann equation at a constant relaxation time, on r²SCAN's bands with spin–orbit coupling", "program": "The DFT code and BoltzTraP2 26.3.1", "known_error": "In our only tests with gaps over 1 eV in r²SCAN, on three oxides and TiCoSb, whose gaps reach 2.2 eV, it fell short of all 14 measured coefficients, typically by a third."}, "notes": ["BoltzTraP2 interpolated the bands from 358 k-points that symmetry leaves distinct, and misses further points near the edges by about 2 meV.", "Each mass is that of one parabolic band with as many electrons and the same conductivity or Seebeck coefficient.", "The values without an axis are for grains of all orientations side by side.", "While one sign of carrier conducts, the coefficient depends on how the relaxation time changes with energy, and not on its length. The second set of values has scattering in proportion to the density of states, which in doped crystals missed measurements by more, nearly always falling short, and sometimes had the wrong sign.", "The highest power factor is sought among the dopings of 10¹⁷ to 10²¹ per cm³ that give the coefficient the carriers' own sign, and leave the Fermi level within 0.5 eV of the gap.", "Doping only moves the Fermi level in the static crystal's bands, which is crude at 10²¹ per cm³. Phonon drag and polarons are left out, and whether the crystal can be so doped or so heated isn't calculated.", "The remaining notes are on the crystal's structure and ground state.", "The gap in r²SCAN is typically 20 to 30% too narrow, by our tests."], "caution": "Some of these results are doubtful; see the notes after them.", "values": {"net_doping_per_cm3": [1e+18, 1e+19, 1e+20, 1e+21], "seebeck_coefficient_microvolt_per_K": {"300 K": [-311, -134, -36, null], "600 K": [-402, -212, -71, null], "900 K": [-457, -264, -105, null]}, "seebeck_coefficient_with_scattering_by_density_of_states_microvolt_per_K": {"300 K": [-260, -95, -16, null], "600 K": [-348, -162, -34, null], "900 K": [-400, -208, -54, null]}, "seebeck_coefficient_by_axis_microvolt_per_K": {"a": {"300 K": [-311, -134, -36, null], "600 K": [-401, -212, -71, null], "900 K": [-457, -264, -104, null]}, "c": {"300 K": [-311, -134, -37, null], "600 K": [-402, -212, -72, null], "900 K": [-458, -265, -106, null]}}, "conductivity_over_relaxation_time_1e18_per_ohm_m_s": {"300 K": [0.11, 1.1, 9.2, null], "600 K": [0.11, 1.0, 9.0, null], "900 K": [0.1, 0.99, 8.7, null]}, "conductivity_over_relaxation_time_by_axis_1e18_per_ohm_m_s": {"a": {"300 K": [0.12, 1.2, 9.8, null], "600 K": [0.11, 1.1, 9.5, null], "900 K": [0.11, 1.1, 9.2, null]}, "c": {"300 K": [0.098, 0.96, 8.0, null], "600 K": [0.093, 0.91, 7.8, null], "900 K": [0.088, 0.86, 7.6, null]}}, "fermi_level_above_the_conduction_band_bottom_eV": {"300 K": [-0.03, 0.06, 0.29, null], "600 K": [-0.11, 0.03, 0.28, null], "900 K": [-0.22, -0.03, 0.26, null]}, "conductivity_mass_in_electron_masses": {"300 K": [0.25, 0.26, 0.31, null], "600 K": [0.26, 0.27, 0.31, null], "900 K": [0.28, 0.28, 0.33, null]}, "seebeck_mass_in_electron_masses": {"300 K": [0.24, 0.24, 0.26, null], "600 K": [0.24, 0.25, 0.26, null], "900 K": [0.25, 0.25, 0.27, null]}, "highest_power_factor_over_relaxation_time_1e10_W_per_m_K2_s": {"300 K": 2.0, "600 K": 5.4, "900 K": 9.7}, "doping_at_that_power_factor_per_cm3": {"300 K": 1e+19, "600 K": 3e+19, "900 K": 6e+19}, "seebeck_coefficient_at_that_power_factor_microvolt_per_K": {"300 K": -134, "600 K": -138, "900 K": -135}, "gap_of_these_bands_eV": 2.7}, "structure": {"cell": {"a": 5.6, "c": 10.198}, "sites": [["Cd", "2a", 0, 0, 0], ["Ga", "2b", 0, 0, 0.5], ["Ga", "2c", 0, 0.5, 0.25], ["S", "8g", 0.2332, 0.2271, 0.6354]], "relaxed_in": "r²SCAN", "starting_structure": "a measured one from the Crystallography Open Database"}, "ground_state": {"method": "r²SCAN", "program": "dft", "energy_above_hull_meV_per_atom": 0, "magnetic_order": "none"}, "notes_on_the_results": {"notes": ["The bands have a gap of 2.70 eV, against a gap of 2.73 eV without spin–orbit coupling.", "Within 0.3 eV of their bottom, the conduction bands have minima at Γ (one valley).", "A null Seebeck coefficient at one doping is where the Fermi level would lie over 0.5 eV beyond the gap, which wasn't calculated.", "The remaining notes are on the crystal's structure and ground state.", "Learned potentials relaxed some other structures of this formula and put them higher, and DFT didn't calculate them, so one may still be lower."]}, "run_times": {"this_property": ["r²SCAN+SOC single point with band energies, 2 runs (7 atoms, 4×4×4 k-mesh): 9 s (bands at 39 k-points) and 24 s (bands at 130 k-points) on 16 vCPUs.", "r²SCAN+SOC single point with band energies (7 atoms, 4×4×4 k-mesh, bands at 217 k-points): 89 s on 4 vCPUs (AMD EPYC 9R45).", "BoltzTraP2, band interpolation and Boltzmann transport (7 atoms, 12 bands, 358 irreducible k-points): 7 s on 4 vCPUs (AMD EPYC).", "BoltzTraP2, band interpolation and search for valleys (7 atoms, 12 bands, 358 irreducible k-points): 4 s on 4 vCPUs (AMD EPYC).", "Together these used 15 vCPU-minutes."]}}